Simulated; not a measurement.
{"material": "amorphous Zn₇₂Al₂₈ oxide", "nominal_atomic_percent": {"Al": 13.08, "O": 53.27, "Zn": 33.64}, "how_its_cells_were_made": "The learned potential PET-MAD-S 1.6 cooled 6 melts of about 100 atoms (starting temperature 3000 to 3400 K) at 67 to 74 K/ps, with its pressure corrected to DFT's, to 45% of their starting temperature, and then to 300 K in a few ps. VASP, in r²SCAN+rVV10 without spin, then relaxed each glass's atoms and volume at 0 K. Springs kept the hot anions from pairing. So fast a quench leaves more disorder than a real glass has, and the composition may really crystallise or unmix.", "cell": "Number 6 of 6. One cell's values scatter about the glass's.", "atoms_in_the_cell": {"Al": 12, "O": 51, "Zn": 33}, "structure": {"method": "A learned potential's quench, last relaxed in r²SCAN+rVV10 by our DFT code.", "cubic_cell_side_angstrom": 10.34, "positions_angstrom": {"Al": [[7.2, 3.81, 9.16], [1.7, 9.31, 1.86], [5.48, 9.88, 0.24], [1.31, 2.14, 2.26], [5.29, 9.34, 3.5], [1.46, 3.55, 7.69], [8.73, 0.95, 0.28], [3.05, 8.75, 5.83], [8.43, 6.27, 0.59], [0.32, 2.36, 5.35], [8.94, 8.83, 2.27], [3.64, 6.93, 3.74]], "O": [[5.23, 10.22, 1.98], [0.47, 3.05, 3.55], [0.31, 5.89, 3.55], [9.32, 1.19, 4.88], [4.64, 8.39, 10.14], [9.81, 0.11, 9.41], [2.11, 9.89, 0.27], [8.42, 0.12, 1.88], [4.81, 5.82, 0.78], [7.15, 6.99, 5.19], [4.83, 3.15, 1.08], [9.31, 8.71, 3.99], [3.18, 2.41, 3.22], [10.15, 2.34, 7.17], [3.41, 9.61, 7.29], [6.3, 2.12, 3.8], [7.28, 4.87, 2.84], [5.31, 4.69, 5.54], [1.48, 7.85, 8.66], [6.21, 7.18, 7.94], [7.99, 4.52, 7.75], [3.27, 5.24, 3.4], [1.54, 1.03, 5.6], [2.23, 2.13, 8.58], [1.39, 0.39, 2.84], [9.66, 5.17, 1.21], [7.22, 5.2, 10.24], [8.59, 3.99, 5.04], [4.29, 2.14, 6.04], [6.63, 9.9, 4.51], [0.51, 4.55, 8.85], [2.97, 4.62, 7.98], [2.04, 3.14, 0.96], [8.84, 9.1, 7.12], [9.92, 6.48, 6.53], [10.23, 1.9, 0.94], [2.6, 7.97, 2.65], [5.18, 7.6, 3.16], [5.58, 3.32, 8.69], [7.93, 7.48, 1.78], [7.13, 9.93, 9.85], [7.26, 1.33, 7.02], [1.45, 3.72, 5.9], [3.9, 9.67, 4.54], [3.71, 7.16, 5.49], [7.84, 2.31, 9.86], [1.31, 8.6, 5.53], [2.18, 6.12, 0.57], [8.98, 7.22, 9.53], [0.16, 8.43, 1.5], [4.68, 0.76, 9.59]], "Zn": [[9.47, 5.74, 8.3], [0.28, 8.2, 7.2], [5.48, 6.61, 6.23], [7.57, 8.46, 8.58], [3.3, 4.55, 1.39], [7.9, 8.79, 5.46], [5.53, 6.52, 9.53], [0.28, 3.76, 0.25], [0.11, 8.62, 9.84], [7.92, 0.99, 3.6], [5.92, 1.16, 5.59], [3.91, 2.56, 9.77], [6.33, 1.28, 8.7], [4.93, 1.79, 2.37], [1.17, 1.12, 9.85], [6.1, 4.49, 1.4], [2.93, 1.11, 7.06], [0.8, 6.44, 1.79], [9.28, 4.42, 3.15], [8.33, 2.93, 6.67], [6.9, 6.71, 3.28], [0.09, 7.24, 4.78], [0.31, 10.11, 4.59], [9.22, 0.63, 7.5], [8.25, 5.65, 6.0], [2.92, 0.92, 4.31], [1.58, 4.65, 4.27], [3.97, 3.6, 4.56], [3.12, 9.14, 9.09], [3.67, 7.34, 1.07], [6.71, 3.89, 4.44], [2.06, 5.98, 8.98], [4.56, 3.88, 7.18]]}}, "density": {"method": "The volume that VASP's r²SCAN+rVV10 gave after the learned potential's quench.", "known_error": "It was 4% from the measured density (root mean square) in 45 oxide glasses and dense films.", "g_per_cm3": 4.95}, "thermal_conductivity": {"method": "Calculated by the harmonic theory of Allen and Feldman, in r²SCAN+rVV10 without spin, by our plane-wave PAW DFT code. That relaxed the cell's atoms again at its volume, to 0.003 eV/Å, and found its force constants by perturbation theory, at 500 eV and Γ. They were interpolated to 4×4×4 wavevectors, with the long-ranged forces of the Born charges. A mode's diffusivity sums its couplings to the others by the heat flux, and we gave that sum's delta function a Gaussian's standard deviation of 1.1 meV, which is four spacings of the lower half of the modes. The modes have Bose–Einstein statistics, and the structure is frozen at every temperature. Anharmonicity, the long free paths of sound waves, any electrons' heat and a film's interfaces are left out.", "known_error": "It usually reads low, and it failed its check on films. For about 55 bulk oxide glasses at room temperature, it gave a median 0.8 of the measured value, and 0.65 to 1.1 for eight in ten. About a quarter of those were measured as diffusivities, which we multiplied by our own heat capacities. For 19 oxide and nitride films the median was 0.8 too, but that range was 0.5 to 1.6, and it predicted the changes between one laboratory's films no better than assuming none. In–Zn and In–Ga–Zn oxides read 0.45 to 0.75, and no oxide of Hf or Zr could be checked. Other temperatures are nearly unchecked, and the cold values can be much lower still, as Si₃N₄'s was at 100 K.", "at_300_k_w_per_m_k": 0.822, "along_x_y_and_z_at_300_k_w_per_m_k": [0.772, 0.868, 0.827], "by_temperature_w_per_m_k": {"100 K": 0.449, "150 K": 0.597, "200 K": 0.7, "250 K": 0.772, "300 K": 0.822, "400 K": 0.884, "500 K": 0.919, "600 K": 0.94}}, "dielectric_response": {"method": "Perturbation theory in r²SCAN+rVV10 by our DFT code, on a shifted 2×2×2 mesh, with the ions' part from the harmonic modes at Γ. One soft mode can dominate that part in a cell.", "known_error": "These weren't themselves checked against measurements. In 356 oxide cells both constants were a median 2% above those of a method in VASP, whose static constant erred by about 25% against measured oxides. That one was 1.6 to 1.8 times too high for five of nine films with much La or Zr, and only 0.4 to 0.6 of the four highest measured constants, those of Nb₂O₅, SrTa₂O₆, LaLuO₃ and a bismuth borate.", "electronic_dielectric_constant": 3.7, "static_dielectric_constant": 12.5, "mean_born_charges_e": {"Al": 2.78, "O": -1.99, "Zn": 2.06}}, "run_times": ["r²SCAN+rVV10 relaxation, perturbation theory with a field and Allen–Feldman sums in our DFT code (96 atoms): 440 s on 16 vCPUs (AMD EPYC)."]}